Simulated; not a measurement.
{"step": "H2* → 2 H*", "face": "γ-TiAl(110)", "about": "Part of a network of reactions for the thermal atomic layer deposition of TiAl on itself. The slab was cut from the crystal at rev-vdW-DF2's lattice (a = 2.808, c = 4.064 Å), and is 8.4 Å thick, with its lowest 57% of atoms held and Al outermost. Its indices are those of the usual four-atom cell, whose a is √2 times that one. In rev-vdW-DF2 it had the lowest surface energy, by only 1 to 3%, of 8 endings of 5 low-index faces that aren't polar, each in its smallest cell, at chemical potentials midway between those of the film's equilibria with its two neighbouring solids. In rev-vdW-DF2's tests of this slab with Cl, CO and an adatom, a finer k-mesh than the energies' moved an energy of adsorption by up to 0.02 eV (1.3%), a wider cell (where the site was the same) by 0.02 eV (1.4%), and more held layers by 0.09 eV (6.0%), where the percentages are of those energies' mean size. The film is taken to be this form of the crystal, though it may grow in another, or be amorphous. The clean slab has no moment in rev-vdW-DF2, but r²SCAN+rVV10 has a magnetic state that is 5 meV an atom lower, which isn't used.", "method": "Plane-wave PAW DFT in our DFT code. rev-vdW-DF2 made the structures and vibrations, from starts that learned potentials proposed, and r²SCAN+rVV10, optB88-vdW and RPBE are single points on those structures. optB88-vdW is close kin to rev-vdW-DF2, so their agreement shows little, and RPBE has no dispersion, so it binds large fragments too weakly. A star marks what is adsorbed. Each fragment is alone in its cell on a clean face, where a film that grows is crowded and rough. Energies are electronic, with no zero-point energy unless they say so. The slab is Al48Ti36, with its lowest 48 atoms held, in a cell of 1.37 nm² by 25 Å, with a dipole correction. Its k-mesh is 2×2 shifted for structures and 3×3 for energies, which are extrapolated from a Gaussian smearing of 0.2 eV. Each energy had a search for lower electronic states. rev-vdW-DF2's also tested for a magnet, and the other methods have spin only where it found one. Wavenumbers are with the slab held still, so by the reduced mass the stretch of a bond to one of its atoms is too low, by up to about half where that atom is much the lighter. Reactants and products are each at their lowest found, and apart, from runs that aren't among those timed here. For a metal complex that any cycle doses, a whole silane, H2, O2, O3 and N2O, that is only among the forms in which it lands from the gas. Free molecules and solids were relaxed in rev-vdW-DF2 too, in cells and meshes of their own, and each method has one cutoff for them and the slab. Atoms count as bonded within 1.22 times the sum of their covalent radii plus 0.1 Å, and hollows of different stacking aren't told apart.", "search": "The learned potential PET-MAD began 18 scans and 40 guesses with the bonds half made, and refined the lowest, which it also tried at 24 other places. Another learned potential climbed from 32 copies of the lowest tops. DFT tried 3 of the lowest paths, and a lower one may exist. Moves between sites and conformers are taken to be faster than the step. One calculator jumped between all these structures, which is the likely cause of any warning on its trajectory's energy.", "known_errors": ["Against 15 barriers of small molecules on Ru, Rh, Ir and NiAl, derived from measurements (three are those of functionals that match molecular beams, one of them RPBE), the mean absolute error was 0.41 eV (46% of the mean size) in rev-vdW-DF2, 0.50 (55%) in r²SCAN+rVV10, 0.35 (39%) in optB88-vdW and 0.16 (18%) in RPBE. On average rev-vdW-DF2 put the 7 from the gas 0.56 eV (77%) too low, the 5 splittings on the surface 0.29 eV (31%) too low and the 3 recombinations 0.28 eV (22%) too high. In rev-vdW-DF2, 29 differences between them of over 0.2 eV (0.87 on average) were 58% off, and 86% had the right sign. So rev-vdW-DF2 missed our pass mark (0.2 eV and 25%, with differences under 50% off and 85% right in sign). RPBE met it. Trends between faces are barely tested. No measured case had a halogen, a precursor or a large ligand, or was on Mo or a silicide.", "A random 162 steps were searched again on PET-MAD alone, about three times as hard and from another seed. In rev-vdW-DF2 its top was over 0.1 eV lower (about 14% of a typical barrier) in 24, and that much higher in 11. Only 10 of the lower ones were converged saddles that lead to the products, and those were at most 0.5 eV lower.", "As a test of the program alone, VASP made r²SCAN+rVV10 single points on the same structures for 1099 steps of smaller fragments without spin. Its barriers differed from our DFT code's by a mean 0.004 eV (0.6% of their mean size), and by at most 0.03."], "outcome": "The top is a saddle that was converged on DFT's forces, with a negative curvature along its mode. DFT relaxations from its two sides gave the structures before and after it. Those could stop at 0.05 eV/Å, so either may be a shelf and no true minimum. The saddle's mode hardly changes the reacting H–H distance, so it's mainly another motion, such as a turn, a slide or an approach to the slab.", "top_above_the_reactants_eV": {"rev-vdW-DF2": 0.55, "r²SCAN+rVV10": 0.55, "optB88-vdW": 0.57, "RPBE": 0.66, "range": "0.11 eV, 19% of their mean size (0.02 eV without RPBE)"}, "top_above_the_free_molecule_eV": {"rev-vdW-DF2": 0.5, "r²SCAN+rVV10": 0.51, "optB88-vdW": 0.51, "RPBE": 0.67, "range": "0.17 eV, 31% of their mean size (0.01 eV without RPBE)", "signs": "agree"}, "reaction_energy_eV": {"rev-vdW-DF2": -1.09, "r²SCAN+rVV10": -1.23, "optB88-vdW": -1.04, "RPBE": -0.81, "range": "0.42 eV, 40% of their mean size (0.19 eV without RPBE)", "signs": "agree"}, "rates": {"about": "By transition-state theory, at kT/h over the highest in free energy of the top and the two sides, with no tunnelling, diffusion or count of equivalent paths. Where two fragments meet, a constant is per site, and is to be multiplied by both coverages. The adsorbate's atoms vibrate harmonically on a rigid slab, with imaginary modes and those under 50 cm⁻¹ raised to that, which understates the entropy of what is loosely bound.", "°C": [200, 300, 400], "forward": {"rev-vdW-DF2_zero_point_change_to_the_top_eV": 0.03, "rev-vdW-DF2_prefactor_over_the_top_at_300_°C_per_s": "6.9e+10", "log10_rate_constant_per_s": {"rev-vdW-DF2": [4.8, 5.8, 6.5], "r²SCAN+rVV10": [4.8, 5.8, 6.5], "optB88-vdW": [4.6, 5.6, 6.3], "RPBE": [3.6, 4.8, 5.6], "range": [1.2, 1.0, 0.9], "range_without_RPBE": [0.2, 0.2, 0.2]}}, "backward": {"rev-vdW-DF2_zero_point_change_to_the_top_eV": -0.03, "rev-vdW-DF2_prefactor_over_the_top_at_300_°C_per_s": "6.0e+13", "log10_rate_constant_per_s": {"rev-vdW-DF2": [-3.6, -0.4, 1.8], "r²SCAN+rVV10": [-5.1, -1.7, 0.7], "optB88-vdW": [-3.3, -0.1, 2.0], "RPBE": [-1.8, 1.0, 3.1], "range": [3.3, 2.7, 2.4], "range_without_RPBE": [1.8, 1.6, 1.3]}}, "from_the_gas": {"about": "Of an ideal gas that is trapped at every collision, and then either leaves or takes this step, on 15 sites a nm².", "collisions_per_site_and_s_at_10_Pa": [57000.0, 52000.0, 48000.0], "log10_chance_per_collision": {"rev-vdW-DF2": [-6.9, -5.8, -5.1], "r²SCAN+rVV10": [-7.0, -5.9, -5.1], "optB88-vdW": [-7.0, -5.9, -5.1], "RPBE": [-8.7, -7.3, -6.3], "range": [1.8, 1.5, 1.2], "range_without_RPBE": [0.1, 0.1, 0.0]}}}, "in_rev-vdW-DF2": {"apart": {"H2*": "no bond to the slab", "H*": "H to 1 Al and 2 Ti"}, "along_the_path": {"before": {"eV_against_the_top_on_the_structures_mesh": -0.54, "parting_H1–H2_Å": 0.75, "bonded": "no bond to the slab"}, "top": {"eV_against_the_top_on_the_structures_mesh": 0.0, "parting_H1–H2_Å": 0.78, "bonded": "no bond to the slab"}, "after": {"eV_against_the_top_on_the_structures_mesh": -0.72, "parting_H1–H2_Å": 2.07, "bonded": "H to 2 Al and 1 Ti (×2)"}}, "at_the_top": {"bonds_to_the_slab_Å": "none, and the nearest contact is 2.54 Å", "own_bonds_Å": {"H1–H2": 0.78}, "bader_charge_e": -0.11, "bader_charges_e": {"H1": -0.05, "H2": -0.05}, "work_function_eV": {"clean": 4.29, "with_it": 4.2}, "largest_move_of_a_slab_atom_Å": 0.26, "wavenumbers_cm-1": "470i 175 302 424 576 3769", "structure_Å": "H1 0.00 0.00 1.46; H2 -0.33 0.70 1.46"}}, "run_times": ["a search for a fragment's poses with the learned potential PET-MAD, 2 runs (86 atoms): 127 to 153 s each on 16 vCPUs (AMD EPYC, Intel Xeon).", "a search for a step's saddles with the learned potential PET-MAD (86 atoms): 2,617 s on 16 vCPUs (Intel Xeon).", "rev-vdW-DF2 search for a saddle and its ends in our DFT code, with the learned potential PET-MAD choosing the steps, 2 runs (86 atoms): 309 to 543 s each on 16 vCPUs (AMD EPYC).", "rev-vdW-DF2 relaxation of a slab in our DFT code (84 atoms): 24 s on 16 vCPUs (AMD EPYC).", "rev-vdW-DF2 single point on a slab in our DFT code, with a search for lower electronic states, 3 runs (84 to 86 atoms): 22 to 260 s each on 16 vCPUs (AMD EPYC).", "r²SCAN+rVV10 single point on a slab in our DFT code, with a search for lower electronic states, 2 runs (84 to 86 atoms): 85 to 101 s each on 16 vCPUs (AMD EPYC).", "optB88-vdW single point on a slab in our DFT code, with a search for lower electronic states, 2 runs (84 to 86 atoms): 33 to 35 s each on 16 vCPUs (AMD EPYC).", "RPBE single point on a slab in our DFT code, with a search for lower electronic states, 2 runs (84 to 86 atoms): 26 to 36 s each on 16 vCPUs (AMD EPYC).", "searches for saddles and their ends with a learned potential, and not DFT (86 atoms): 16 s on one shared H100.", "rev-vdW-DF2 force constants of an adsorbate by finite differences in our DFT code (86 atoms): 135 s on 16 vCPUs (AMD EPYC)."]}